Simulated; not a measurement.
{"formula": "NbCoAs", "space_group": "Pnma", "property": "dilute substitutional solute", "of": {"solute": "Si"}, "method": {"name": "r²SCAN supercell, relaxed in a fixed cell and corrected for its strain", "program": "dft", "known_error": "In pure non-magnetic metals, plain r²SCAN missed 22 measured heats of solution by 0.13 eV on average and up to 0.5, 32 changes of volume by 0.6 Å³ and up to 3.8, with transition metals' the worst, and 18 bindings with a vacancy by 0.07 eV and up to 0.2, and all three heats at saturation were 0.3 to 0.7 eV too high; no compound was checked; no magnet was checked in this functional."}, "notes": ["One atom of Si took the place of one of As or Nb or Co in a ferromagnetic supercell of 48 atoms that repeats every 9.5 Å, and the atoms were relaxed in the fixed cell. Each of three unlike sites was calculated.", "The remaining notes are on the crystal's structure and ground state.", "r²SCAN puts the magnetic metals Cr, Fe and Co too low in energy beside many of their compounds, so one that has been made can seem unstable, most of all where that element is among its competing phases.", "r²SCAN can give a metal moments that are too large, or that the real one lacks, and can choose the wrong order."], "structure": {"cell": {"a": 6.302, "b": 3.715, "c": 7.139}, "sites": [["Nb", "4c", 0.02, 0.25, 0.1712], ["Co", "4c", 0.1462, 0.25, 0.5659], ["As", "4c", 0.28, 0.25, 0.8793]], "relaxed_in": "r²SCAN", "starting_structure": "a calculated one from the Materials Project"}, "values": {"replaces": "As", "heat_of_solution_from_its_element_eV": -1.95, "chemical_potential_of_the_replaced_atom_for_that_heat_from_its_element_eV": -1.25, "heat_of_solution_at_saturation_eV": -0.21, "change_of_volume_Å3_per_solute_atom": -2.2}, "ground_state": {"method": "r²SCAN", "program": "dft", "energy_above_hull_meV_per_atom": 32, "magnetic_order": "ferromagnetic"}, "notes_on_the_results": {"notes": ["Its heat of solution on As is −1.95 eV, counted from Si (space group Fd-3m), so dissolving it gives off heat. By these energies the host lies above a mixture of other phases, and so can't grow in equilibrium. The conditions that those would set stand in for its growth, and of them the one that favours the solute most is taken, with a chemical potential, counted from the element at 0 K, of −1.25 eV for As, in equilibrium with solid NbAs from the Materials Project and solid Nb₂As (structure by analogy). The heat would be 1.92 eV on Nb and 2.37 eV on Co, in the growth that favours each. So those differences needn't be site preferences. The Si prefers the site of As to that of Co by 4.32 eV where the host is grown poorest in As, and the site of As to that of Nb by 3.03 eV where it is poorest in Nb or Co. At saturation the heat on As is −0.21 eV, with chemical potentials, counted from the elements at 0 K, of −0.96 eV for Si and −0.47 eV for As, in equilibrium with elemental Co, solid NbAs from the Materials Project and solid NbCoSi from the Materials Project. With little or no cost even then, it may dissolve far beyond the dilute limit, or form a compound that isn't listed. The host lies 32 meV per atom above its competing phases of other formulas, and is taken as level with them for the chemical potentials, which is a convention: setting them by the host and some of those phases could move a heat by many times that much.", "With the Si on As, relaxing moves the nearest atoms: 4 Co by 0.03 Å inwards; 5 Nb by 0.04 Å inwards on average. The Si ends 0.03 Å off the site, and as nearest neighbours has 4 Co at 2.29 to 2.38 Å and 5 Nb at 2.63 to 2.66 Å. By the cell's stress and the host's bulk modulus, each atom of Si would shrink the crystal by 2.2 Å³, or 15% of a mean atom's volume. The Si has next to no moment. It changes the crystal's net moment by −0.23 μB.", "On Nb the Si would change the volume by +2.7 Å³, ends 0.65 Å off the site, and has 3 As at 2.37 to 2.72 Å, 2 Co at 2.41 Å and 2 Nb at 2.82 Å. On Co it would change the volume by +4.3 Å³, and has 4 As at 2.55 Å, 5 Nb at 2.67 to 2.78 Å and 2 Co at 2.91 Å.", "No site between the atoms was calculated. Each cell was relaxed again after the Si had been pushed 0.3 Å off its place, so that no symmetry could hold it. That gained no more than 0.02 eV. A lower form may still have been missed. Zero-point motion and the entropy of vibrations are left out."]}, "run_times": {"this_property": ["Choice of a supercell: 2 s on 16 vCPUs (AMD EPYC).", "r²SCAN single point, 6 runs (spin-polarised): from 16 s (12 atoms, 864 k-points) to 8.7 min (48 atoms, 6×6×6 k-mesh) on 16 vCPUs, summing to 23 min.", "r²SCAN relaxation in a fixed cell, 9 runs (48 atoms, 3×3×3 k-mesh, spin-polarised): from 65 s (4 steps) to 5.8 min (14 steps) on 16 vCPUs, summing to 25 min.", "Together these used 13 vCPU-hours.", "Its runs, timed or not, include those on the perfect crystal, but not any shared ones behind its elements' energies and its competing phases."]}}